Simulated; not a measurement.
{"formula": "Rb2LiTiF6", "space_group": "Immm", "property": "band gap", "method": {"name": "HSE06, without phonons or spin–orbit coupling", "program": "dft", "known_error": "In our tests on 44 magnetic insulators of 3d metals, HSE06 missed the measured gap, mostly an edge of absorption, by 0.7 eV on average, and was usually too wide."}, "notes": ["The least direct gap is taken within one spin.", "Excitations within a partly filled d shell can absorb light far below this gap.", "Coordinates of k are in the reciprocal axes of the conventional cell.", "The remaining notes are on the crystal's structure and ground state.", "r²SCAN+U can choose the wrong magnetic order, or give one to a crystal that really has none.", "A U can give moments to a compound with one d electron that really has none, as it does the metal SrVO₃, and VO₂, whose ions really pair.", "With a U, an order of the d orbitals can distort a crystal far more than it really does."], "caution": "The crystal's structure or ground state is in some doubt; see the notes after the results.", "values": {"band_gap_eV": 3.22, "gap_type": "indirect, but nearly direct", "valence_top_at": "zone-boundary point k = (0, 0, 1)", "conduction_bottom_at": "Γ", "least_direct_gap_eV": 3.24, "least_direct_gap_at": "zone-boundary point k = (0, 0, 1)", "sizes_of_the_largest_moments_within_atomic_spheres_μB": {"Ti": 0.72}}, "structure": {"cell": {"a": 5.781, "b": 5.873, "c": 8.274}, "sites": [["Rb", "4i", 0, 0, 0.2517], ["Li", "2b", 0, 0.5, 0.5], ["Ti", "2d", 0.5, 0, 0.5], ["F", "4j", 0.5, 0, 0.2559], ["F", "8n", 0.237, 0.2573, 0]], "relaxed_in": "r²SCAN+U (U = 1.4 eV on Ti)", "starting_structure": "a calculated one from the Materials Project"}, "ground_state": {"method": "r²SCAN+U", "program": "dft", "energy_above_hull_meV_per_atom": 0, "band_gap_eV": 1.95, "magnetic_order": "ferromagnetic", "kind_of_order_is_decided_in_this_method": false}, "notes_on_the_results": {"notes": ["Both edges belong to the majority spin.", "The remaining notes are on the crystal's structure and ground state.", "The crystal's structure is within 0.1 Å of space group Fm-3m.", "The crystal's relaxation began in space group Fm-3m with 10 atoms in the primitive cell, and didn't keep that symmetry.", "The magnetic order is undecided, since the lowest states are too close to rank with confidence.", "The gap depends on the order: in r²SCAN+U and on the same k-points, another state, with opposed spins and no net moment, has a gap that is 0.07 eV wider."]}, "run_times": {"this_property": ["HSE06 single point with band energies (10 atoms, 48 k-points, bands at 3 k-points, spin-polarised): 17 s on 16 vCPUs (Intel Xeon)."]}}